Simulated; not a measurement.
{"series": "On surfaces of AlF₃, a metal atom takes 2 Me₂amd in exchange for the surface's halide", "what_changes": "the face or the site", "about": "These values are gathered from the members' own records, and the series may have further members that aren't given here. A pair of members is compared in the methods that have both. The methods disagree on it if two put it in opposite orders, each by more than any stated margin, and it's otherwise too close to tell if one is within that margin. Signs are counted likewise. A percentage is null where the mean size is within the margin. Agreement between methods doesn't show that they're right.", "quantities": [{"quantity": "the energy to take up the last ligand from its acid, in eV", "methods_and_checks": ["A model of a step in thermal atomic layer etching. Materials and reagents are varied systematically, so this pair needn't be a known or workable etch. Each value is the energy of its equation's right side less the left, so a large positive one is a very unfavourable step. What isn't in square brackets is a gas. Each gas is the one written molecule, though some would condense or form dimers, as those of Al and Ga do strongly. Plane-wave PAW DFT, with no zero-point terms. Learned potentials proposed the structures, r²SCAN+rVV10 converged them, and any other method is a single point on those. RPBE has no dispersion term, so can put a state that dispersion binds, as it does a large adsorbed molecule, far too high. This sort missed our check against the temperatures at which chlorosilanes and TiCl₄ begin to etch fluoride powders, which tests only an order. Over 17 cases, the energy of an atom's whole removal from one flat face in r²SCAN+rVV10 put 28 of 38 like pairs (74%) in the measured order, where the mark was 75% and chance gives 50%. Those cases rest on seven slabs, and no other ligand or sort of surface was tested. With two or more ligands on the atom, one search alone can miss a far lower form. "], "members": [{"member": "amorphous AlF₃", "note": "[Al with 1 Me₂amd] + H(Me₂amd) → [Al with 2 Me₂amd] + HF. With 2 Me₂amd, 1 of the surface's own F has gone to a new site, and that state's energy includes this, on which the methods can differ much. Me₂amd is N,N'-dimethylacetamidinate. Its own record lists a doubt.", "r²SCAN+rVV10": 0.0, "HSE06-D3(BJ)": -0.16, "rev-vdW-DF2": 0.01, "RPBE": 1.2, "ωB97M-V": -0.13}, {"member": "α-AlF₃(01-12) at its fivefold site", "note": "[Al with 1 Me₂amd] + H(Me₂amd) → [Al with 2 Me₂amd] + HF. Me₂amd is N,N'-dimethylacetamidinate. By a learned potential, the surface with 2 Me₂amd on its Al atom and 2 F fewer is metastable by about 2.5 eV.", "r²SCAN+rVV10": 1.76, "HSE06-D3(BJ)": 1.91, "rev-vdW-DF2": 1.8, "ωB97M-V": 1.6}, {"member": "α-AlF₃(01-12) at its sixfold site", "note": "[Al with 1 Me₂amd] + H(Me₂amd) → [Al with 2 Me₂amd] + HF. Me₂amd is N,N'-dimethylacetamidinate. By a learned potential, the surface with 2 Me₂amd on its Al atom and 2 F fewer is metastable by about 2.3 eV.", "r²SCAN+rVV10": 1.51, "HSE06-D3(BJ)": 1.63, "rev-vdW-DF2": 1.57, "RPBE": 3.2, "ωB97M-V": 1.33}, {"member": "α-AlF₃(01-12) with one added AlF₃ unit", "note": "[Al with 1 Me₂amd] + H(Me₂amd) → [Al with 2 Me₂amd] + HF. Me₂amd is N,N'-dimethylacetamidinate. By a learned potential, the surface with 2 Me₂amd on its Al atom and 2 F fewer is metastable by about 0.7 eV.", "r²SCAN+rVV10": -0.16, "HSE06-D3(BJ)": -0.21, "rev-vdW-DF2": -0.12, "RPBE": 0.65, "ωB97M-V": -0.22}, {"member": "α-AlF₃(11-20)", "note": "[Al with 1 Me₂amd] + H(Me₂amd) → [Al with 2 Me₂amd] + HF. Me₂amd is N,N'-dimethylacetamidinate.", "r²SCAN+rVV10": -0.41, "HSE06-D3(BJ)": -0.4, "rev-vdW-DF2": -0.29, "RPBE": 1.11, "ωB97M-V": -0.48}]}, {"quantity": "the energy for the atom to leave with its ligands, in eV", "methods_and_checks": ["A model of a step in thermal atomic layer etching. Materials and reagents are varied systematically, so this pair needn't be a known or workable etch. Each value is the energy of its equation's right side less the left, so a large positive one is a very unfavourable step. What isn't in square brackets is a gas. Each gas is the one written molecule, though some would condense or form dimers, as those of Al and Ga do strongly. Plane-wave PAW DFT, with no zero-point terms. Learned potentials proposed the structures, r²SCAN+rVV10 converged them, and any other method is a single point on those. RPBE has no dispersion term, so can put a state that dispersion binds, as it does a large adsorbed molecule, far too high. This sort missed our check against the temperatures at which chlorosilanes and TiCl₄ begin to etch fluoride powders, which tests only an order. Over 17 cases, the energy of an atom's whole removal from one flat face in r²SCAN+rVV10 put 28 of 38 like pairs (74%) in the measured order, where the mark was 75% and chance gives 50%. Those cases rest on seven slabs, and no other ligand or sort of surface was tested. With two or more ligands on the atom, one search alone can miss a far lower form. "], "members": [{"member": "amorphous AlF₃", "note": "[Al with 2 Me₂amd] → [vacancy] + AlF(Me₂amd)₂. With 2 Me₂amd, 1 of the surface's own F has gone to a new site, and that state's energy includes this, on which the methods can differ much. Its own record lists a doubt.", "r²SCAN+rVV10": 4.56, "HSE06-D3(BJ)": 4.21, "rev-vdW-DF2": 3.91, "RPBE": 1.33, "ωB97M-V": 4.58}, {"member": "α-AlF₃(01-12) at its fivefold site", "note": "[Al with 2 Me₂amd] → [vacancy] + AlF(Me₂amd)₂. By a learned potential, the surface with 2 Me₂amd on its Al atom and 2 F fewer is metastable by about 2.5 eV. In r²SCAN+rVV10 the vacancy can heal by 0.7 eV.", "r²SCAN+rVV10": 5.12, "HSE06-D3(BJ)": 4.34, "rev-vdW-DF2": 4.05, "ωB97M-V": 5.12}, {"member": "α-AlF₃(01-12) at its sixfold site", "note": "[Al with 2 Me₂amd] → [vacancy] + AlF(Me₂amd)₂. By a learned potential, the surface with 2 Me₂amd on its Al atom and 2 F fewer is metastable by about 2.3 eV. In r²SCAN+rVV10 the vacancy can heal by 0.8 eV.", "r²SCAN+rVV10": 5.4, "HSE06-D3(BJ)": 4.66, "rev-vdW-DF2": 4.31, "ωB97M-V": 5.41}, {"member": "α-AlF₃(01-12) with one added AlF₃ unit", "note": "[Al with 2 Me₂amd] → [vacancy] + AlF(Me₂amd)₂. By a learned potential, the surface with 2 Me₂amd on its Al atom and 2 F fewer is metastable by about 0.7 eV.", "r²SCAN+rVV10": 3.85, "HSE06-D3(BJ)": 3.49, "rev-vdW-DF2": 3.24, "RPBE": 0.98, "ωB97M-V": 3.82}, {"member": "α-AlF₃(11-20)", "note": "[Al with 2 Me₂amd] → [vacancy] + AlF(Me₂amd)₂. In r²SCAN+rVV10 the vacancy can heal by 0.9 eV.", "r²SCAN+rVV10": 5.8, "HSE06-D3(BJ)": 5.28, "rev-vdW-DF2": 4.84, "RPBE": 1.56, "ωB97M-V": 5.72}]}, {"quantity": "the energy of the whole removal from this site, in eV", "methods_and_checks": ["A model of a step in thermal atomic layer etching. Materials and reagents are varied systematically, so this pair needn't be a known or workable etch. Each value is the energy of its equation's right side less the left, so a large positive one is a very unfavourable step. What isn't in square brackets is a gas. Each gas is the one written molecule, though some would condense or form dimers, as those of Al and Ga do strongly. Plane-wave PAW DFT, with no zero-point terms. Learned potentials proposed the structures, r²SCAN+rVV10 converged them, and any other method is a single point on those. RPBE has no dispersion term, so can put a state that dispersion binds, as it does a large adsorbed molecule, far too high. This sort missed our check against the temperatures at which chlorosilanes and TiCl₄ begin to etch fluoride powders, which tests only an order. Over 17 cases, the energy of an atom's whole removal from one flat face in r²SCAN+rVV10 put 28 of 38 like pairs (74%) in the measured order, where the mark was 75% and chance gives 50%. Those cases rest on seven slabs, and no other ligand or sort of surface was tested. With two or more ligands on the atom, one search alone can miss a far lower form. "], "members": [{"member": "amorphous AlF₃", "note": "[surface] + 2 H(Me₂amd) → [vacancy] + AlF(Me₂amd)₂ + 2 HF. Its own record lists a doubt.", "r²SCAN+rVV10": 4.59, "HSE06-D3(BJ)": 4.0, "rev-vdW-DF2": 3.93, "RPBE": 2.96, "ωB97M-V": 4.42}, {"member": "α-AlF₃(01-12) at its fivefold site", "note": "[surface] + 2 H(Me₂amd) → [vacancy] + AlF(Me₂amd)₂ + 2 HF. In r²SCAN+rVV10 the vacancy can heal by 0.7 eV.", "r²SCAN+rVV10": 5.89, "HSE06-D3(BJ)": 5.3, "rev-vdW-DF2": 5.0, "RPBE": 3.77, "ωB97M-V": 5.68}, {"member": "α-AlF₃(01-12) at its sixfold site", "note": "[surface] + 2 H(Me₂amd) → [vacancy] + AlF(Me₂amd)₂ + 2 HF. In r²SCAN+rVV10 the vacancy can heal by 0.8 eV.", "r²SCAN+rVV10": 5.96, "HSE06-D3(BJ)": 5.37, "rev-vdW-DF2": 5.06, "RPBE": 3.85, "ωB97M-V": 5.74}, {"member": "α-AlF₃(01-12) with one added AlF₃ unit", "note": "[surface] + 2 H(Me₂amd) → [vacancy] + AlF(Me₂amd)₂ + 2 HF.", "r²SCAN+rVV10": 3.71, "HSE06-D3(BJ)": 3.26, "rev-vdW-DF2": 3.1, "RPBE": 2.35, "ωB97M-V": 3.53}, {"member": "α-AlF₃(11-20)", "note": "[surface] + 2 H(Me₂amd) → [vacancy] + AlF(Me₂amd)₂ + 2 HF. In r²SCAN+rVV10 the vacancy can heal by 0.9 eV.", "r²SCAN+rVV10": 4.48, "HSE06-D3(BJ)": 3.98, "rev-vdW-DF2": 3.77, "RPBE": 2.77, "ωB97M-V": 4.27}], "agreement": {"margin": 0.03, "all methods but RPBE": {"on_each_member's_sign": {"agree": 5, "disagree": 0}, "on_each_pair's_order": {"agree": 9, "disagree": 0, "too_close_to_tell": 1}}, "all methods": {"on_each_member's_sign": {"agree": 5, "disagree": 0}, "on_each_pair's_order": {"agree": 9, "disagree": 0, "too_close_to_tell": 1}}, "HSE06-D3(BJ) against r²SCAN+rVV10": {"on_each_member's_sign": {"agree": 5, "disagree": 0}, "on_each_pair's_order": {"agree": 9, "disagree": 0, "too_close_to_tell": 1}, "mean_difference": -0.544, "mean_absolute_difference_as_percent_of_the_mean_size": 11.0, "mean_absolute_difference_in_changes_between_members_as_percent_of_their_mean_size": 6.3}, "rev-vdW-DF2 against r²SCAN+rVV10": {"on_each_member's_sign": {"agree": 5, "disagree": 0}, "on_each_pair's_order": {"agree": 10, "disagree": 0}, "mean_difference": -0.754, "mean_absolute_difference_as_percent_of_the_mean_size": 15.3, "mean_absolute_difference_in_changes_between_members_as_percent_of_their_mean_size": 13.7}, "ωB97M-V against r²SCAN+rVV10": {"on_each_member's_sign": {"agree": 5, "disagree": 0}, "on_each_pair's_order": {"agree": 10, "disagree": 0}, "mean_difference": -0.198, "mean_absolute_difference_as_percent_of_the_mean_size": 4.0, "mean_absolute_difference_in_changes_between_members_as_percent_of_their_mean_size": 2.2}, "RPBE against r²SCAN+rVV10": {"on_each_member's_sign": {"agree": 5, "disagree": 0}, "on_each_pair's_order": {"agree": 10, "disagree": 0}, "mean_difference": -1.79, "mean_absolute_difference_as_percent_of_the_mean_size": 36.3, "mean_absolute_difference_in_changes_between_members_as_percent_of_their_mean_size": 33.8}}}]}